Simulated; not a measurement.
{"formula": "BaZrF6", "space_group": "Cmme", "property": "point defect", "of": {"defect": "Zr vacancy"}, "method": {"name": "r²SCAN supercell at one k-point, searched from several starting structures in PBEsol, corrected for its size, and set against HSE06's band edges", "program": "VASP 6.6.1, with our DFT code for the band edges and the permittivity, and pydefect 0.10.1 for the correction"}, "notes": ["Charges from +2 to −4 were calculated, in a supercell of 96 atoms whose images lie 10.9 Å apart. There, at one mean-value k-point, away from Γ, VASP relaxed 51 defect structures with PBEsol, and then, with r²SCAN, the best at each charge that the defect held. A relaxation stops, often at its first step in the second functional, once it is predicted to gain under 4 meV more in the first or 8 meV in the second, and that gain is counted. One that runs out of steps may have up to 50 meV left. The size correction (after Kumagai and Oba) uses a static permittivity of 8.8 to 13.8 by axis.", "Each charge's spin was chosen at a k-point that splits degenerate levels, and in PBEsol unless another came close there, so a higher one may be the true one. Only the nearest neighbours are listed, so longer bonds may be left out.", "The remaining notes are on the crystal's structure and ground state.", "A real form can lie above another if it is made at high pressure or temperature. DFT can also misrank two forms, as r²SCAN puts rutile above anatase, and hcp Co above bcc.", "The gap of a halide in r²SCAN is typically 25 to 35% too narrow, by our tests."], "caution": "Some of these results are doubtful; see the notes after them.", "values": {"stable_charges": null, "transition_levels": null, "formation_energy_with_fermi_level_at_valence_band_top_eV": null, "formation_energy_with_fermi_level_in_mid_gap_eV": null}, "structure": {"cell": {"a": 7.626, "b": 11.514, "c": 5.464}, "sites": [["Ba", "4g", 0, 0.25, 0.4377], ["Zr", "4a", 0.25, 0, 0], ["F", "8m", 0, 0.0658, 0.1586], ["F", "16o", 0.1924, 0.1265, 0.7518]], "relaxed_in": "r²SCAN", "starting_structure": "a measured one from the Crystallography Open Database"}, "ground_state": {"method": "r²SCAN", "program": "our DFT code", "energy_above_hull_meV_per_atom": 9, "magnetic_order": "none"}, "notes_on_the_results": {"notes": ["The band edges are HSE06's, by our DFT code, 8.7 eV apart. Aligned by the mean electrostatic potential, HSE06's valence-band top lies 1.04 eV below r²SCAN's, and its conduction-band bottom 0.49 eV above r²SCAN's, whose gap is 7.18 eV with the supercell's settings. Unless it is said below, a deep level stays put while those edges move, so its depth changes by that edge's shift.", "The defect's levels aren't settled, since at a charge of +2, 0, −1 and −2 a run didn't finish or didn't settle.", "The study goes on without counting those runs of the defect, so none of the numbers below is settled. As the Fermi level rises through the gap, the defect's charge goes from +2 to +1, then 0, then −1, then −3, then −4. (+2/+1) lies 1.24 eV above the valence-band top and 7.48 eV below the conduction-band bottom. (+1/0) lies 1.81 eV above the valence-band top and 6.91 eV below the conduction-band bottom. (0/−1) lies 2.25 eV above the valence-band top and 6.47 eV below the conduction-band bottom. (−1/−3) isn't settled: it comes out 2.69 eV above the valence-band top and 6.03 eV below the conduction-band bottom, but would move towards the trapped hole's level by as much as that one is too deep, divided by its change of charge. The crossing (−1/−4) doesn't depend on that, and lies 3.58 eV above the valence-band top. (−3/−4) lies 5.38 eV above the valence-band top and 3.34 eV below the conduction-band bottom: its hole traps itself on a pair of F that were 3.09 Å apart. That comes from the closed shell's own orbital, counted from the band edge, which avoids the self-interaction that spreads such a carrier. This level moves with that edge, so HSE06's shift is no part of its depth.", "At a charge of −4, its 8 nearest F (at first 2.04 to 2.23 Å away) move about 0.4 Å outwards. At a charge of −1, with one unpaired electron and 97% of the atoms' spin on two F, one F atom nearby moves 1.5 Å, and then has 1 F at 1.53 Å, while 2 other F atoms move 0.9 to 1.3 Å. At a charge of 0, one F atom nearby moves 1.9 Å, and then has 1 F at 1.57 Å, while one other F atom moves 1.7 Å, and 4 atoms have between them formed 2 F–F bonds of 1.51 to 1.57 Å. At a charge of +1, with one unpaired electron and 95% of the atoms' spin on two F, one F atom nearby moves 2.5 Å, and then has 1 F at 1.60 Å, while one other F atom moves 2.5 Å, and 4 atoms have between them formed 2 F–F bonds of 1.60 Å. At a charge of +2, with two unpaired electrons and 95% of the atoms' spin on four F, one F atom nearby moves 1.8 Å, and then has 1 F at 1.48 Å, while one other F atom moves 1.8 Å, and 4 atoms have between them formed 2 F–F bonds of 1.48 Å. At a charge of −3 the defect has the trapped hole. It is shared by two F, which close from 3.09 to 2.04 Å and hold 66% and 30% of its orbital.", "Formation energy, not settled: 1.65 eV with the Fermi level in mid-gap (4.05 eV at the valence-band top and −14.76 eV at the conduction-band bottom), under the conditions of growth that favour the defect most, with a chemical potential, counted from the element at 0 K, of −15.89 eV for Zr, in equilibrium with F₂ gas at 1000 K and 1 bar and solid Ba₂ZrF₈ from the Materials Project. Under the conditions that favour it least, it costs 15.89 eV more. Where the energy is below zero, the defect would form until it had moved the Fermi level.", "At a charge of −3 the defect can capture an electron from the conduction-band bottom, which frees 3.34 eV. Its luminescence isn't settled, since its levels aren't, so these numbers are only for information. The atoms then move, by 10.0 amu^½ Å in mass-weighted distance, and give 1.96 eV to phonons, so the emission peaks at 1.38 eV. Of that relaxation, 0.17 eV is the correction for the cell's size, mostly for the ions' polarisation beyond it. The motion and its forces are only those within the cell. By the forces that set off that motion, the phonons' mean energy is 50 meV, and so the Huang–Rhys factor is 39. That makes the band 0.74 eV wide at half its height in the cold, and 0.85 eV at 300 K. The two states' parabolas cross 0.24 eV up, which is the classical barrier to capture without light. Any error in HSE06's gap passes into these energies.", "At a charge of +2, 0, −1 and −2 at least one starting structure didn't settle, or rearranged the whole cell, and is left out. At a charge of −2 or above, the vacancy's holes can bond the anions around it in many ways. So further starting structures brought those anions together, or moved one towards the empty site. The most promising new structures, if any, were also relaxed in r²SCAN, and count where it finds them clearly lower. A still lower one isn't ruled out.", "The remaining notes are on the crystal's structure and ground state.", "The crystal lies 9 meV per atom above another structure of this formula, a measured one (COD 2106543) in space group P2_1/c."], "on_the_method": {"known_error": "This sort of defect wasn't checked systematically, but donors' levels deeper than 0.1 eV were 0.4 eV from measured ones on average, and anion vacancies' 0.6 eV; formation energies were 0.5 eV off for Schottky and Frenkel pairs, nearly all in halides, and a like calculation of neutral oxygen vacancies was 0.8 eV off."}}, "run_times": {"this_property": ["Our DFT code, r²SCAN single point (16 atoms, 48 k-points): 11 s on 4 vCPUs (AMD EPYC).", "Our DFT code, HSE06 single point with band energies (16 atoms, 36 k-points, bands at 3 k-points): 67 s on 16 vCPUs (AMD EPYC).", "Our DFT code, r²SCAN single point with band energies (16 atoms, 90 k-points, bands at 4 k-points): 16 s on 4 vCPUs (AMD EPYC).", "Our DFT code, r²SCAN DFPT Γ-point phonons, permittivity and Born charges with their ground state (16 atoms, 48 k-points, further k-points of its own for the field's response): 29 s on 16 vCPUs (AMD EPYC).", "pydefect, finite-size charge corrections, 51 runs: 2 to 4 s each on 4 vCPUs, summing to 2.0 min.", "Its runs, timed or not, include those on the perfect crystal, and any on an element, but not those behind its hull of competing phases."]}}